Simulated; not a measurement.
{"formula": "Ba6Au2NS", "space_group": "P2_1/c", "property": "Bader charges", "method": {"name": "r²SCAN+rVV10, with Bader's analysis of the density", "program": "our DFT code", "known_error": "In our tests on over 100 crystals, our DFT code's and VASP's mean charges of an element differed by 0.01 e in the median, and by about 0.3 e at most, in perchlorates, where our DFT code's match a calculation with all the electrons."}, "notes": ["Sites are numbered by element in the order of the structure's list, and are given only where an element's atoms differ by 0.05 e or more.", "A Bader charge is not an oxidation state: in a salt it's usually smaller, and in an alloy it also counts how the atoms share the space.", "Our own script averages the atoms' charges, and gives any maximum of the density on a bond between two like atoms of a non-metal or metalloid to those atoms.", "Electrons between the atoms, as in an electride, count as an atom's unless the density has a maximum there.", "The values leave out spin–orbit coupling."], "structure": {"cell": {"a": 7.645, "b": 8.23, "c": 13.32, "beta": 123.97}, "sites": [["Ba", "4e", 0.1248, 0.0387, 0.2335], ["Ba", "4e", 0.2289, 0.7073, 0.0602], ["Ba", "4e", 0.3493, 0.1766, 0.0529], ["Au", "4e", 0.2912, 0.0865, 0.753], ["N", "2a", 0, 0, 0], ["S", "2d", 0.5, 0, 0.5]], "relaxed_in": "r²SCAN+rVV10", "starting_structure": "a calculated one from the Alexandria database"}, "values": {"mean_charges_e": {"Ba": 1.13, "Au": -1.71, "N": -1.87, "S": -1.5}, "charges_of_unlike_sites_e": {"Ba1": 1.1, "Ba2": 1.15, "Ba3": 1.15}, "mean_basin_volumes_Å3": {"Ba": 32.4, "Au": 49.4, "N": 20.3, "S": 33.9}}, "ground_state": {"method": "r²SCAN+rVV10", "program": "our DFT code", "energy_above_hull_meV_per_atom": 70, "magnetic_order": "none"}, "run_times": {"this_property": ["Our DFT code, r²SCAN+rVV10 single point with Bader charges (20 atoms, 140 k-points): 35 s on 16 vCPUs (Intel Xeon)."]}}